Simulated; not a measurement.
{"series": "Zn on Ga in GaSb", "what_changes": "the dopant's concentration, and with it the shape of its ordered array", "about": "These values are gathered from the members' own records, and the series may have further members that aren't given here. A pair of members is compared in the methods that have both. The methods disagree on it if two put it in opposite orders, each by more than any stated margin, and it's otherwise too close to tell if one is within that margin. Signs are counted likewise. A percentage is null where the mean size is within the margin. Agreement between methods doesn't show that they're right.", "quantities": [{"quantity": "free electrons for each dopant, with holes negative", "methods_and_checks": ["Plane-wave PAW calculations in VASP 6.6.1 (our patched build) of ordered supercells with the undoped lattice, on r²SCAN's structures (with rVV10 in a layered host), with no spin–orbit coupling. Our own script unfolds their bands onto the host's."], "members": [{"member": "1.56% of the Ga sites (2.7×10²⁰ cm⁻³)", "r²SCAN": -1.0, "TASK": -1.0, "LAK": -1.0}, {"member": "3.12% of the Ga sites (5.5×10²⁰ cm⁻³)", "r²SCAN": -1.0, "TASK": -1.0, "LAK": -1.0}, {"member": "6.25% of the Ga sites (1.1×10²¹ cm⁻³)", "HSE06": -1.0, "r²SCAN": -1.0, "TASK": -1.0, "LAK": -1.0}], "agreement": {"margin": 0.15, "all methods": {"on_each_member's_sign": {"agree": 3, "disagree": 0}, "on_each_pair's_order": {"agree": 0, "disagree": 0, "too_close_to_tell": 3}}, "TASK against r²SCAN": {"on_each_member's_sign": {"agree": 3, "disagree": 0}, "on_each_pair's_order": {"agree": 0, "disagree": 0, "too_close_to_tell": 3}, "mean_difference": 0.0, "mean_absolute_difference_as_percent_of_the_mean_size": 0.0, "mean_absolute_difference_in_changes_between_members_as_percent_of_their_mean_size": null}, "LAK against r²SCAN": {"on_each_member's_sign": {"agree": 3, "disagree": 0}, "on_each_pair's_order": {"agree": 0, "disagree": 0, "too_close_to_tell": 3}, "mean_difference": 0.0, "mean_absolute_difference_as_percent_of_the_mean_size": 0.0, "mean_absolute_difference_in_changes_between_members_as_percent_of_their_mean_size": null}}}, {"quantity": "the change in the gap between the host's band edges, at the undoped lattice, in eV", "methods_and_checks": ["Plane-wave PAW calculations in VASP 6.6.1 (our patched build) of ordered supercells with the undoped lattice, on r²SCAN's structures (with rVV10 in a layered host), with no spin–orbit coupling. Our own script unfolds their bands onto the host's. None of these functionals has the carriers' dynamical screening, which narrows a real doped crystal's gap, and only the hybrid has part of their exchange. The gap's narrowing by carriers missed our check: for Si in β-Ga₂O₃ and Zn in GaAs, HSE06 gave only about 12% of that inferred from measurements, and the meta-GGAs about 5%. For 11 isovalent dopants in tetrahedral hosts and In₂O₃, HSE06's change of gap, with the lattice free, always had the measured sign, and a median error of 0.02 eV, or 18% (15 to 34% in the meta-GGAs). It missed our check on the differences between one host's dopants. The array's shape matters. For 147 dopants in two shapes of cell, scaled to one concentration, r²SCAN's change of gap differed by a median of 0.012 eV (28% of it), and for one in ten by over 0.04 eV, or more than its own size. The edges are the host's own, at Γ and at Γ, and each is the mean of any states that the dopant splits, at one k-point of the cell. Its own states, a split-off one or another valley may lie further into the gap."], "members": [{"member": "1.56% of the Ga sites (2.7×10²⁰ cm⁻³)", "r²SCAN": -0.007, "TASK": -0.019, "LAK": -0.013}, {"member": "3.12% of the Ga sites (5.5×10²⁰ cm⁻³)", "r²SCAN": 0.002, "TASK": 0.003, "LAK": -0.01}, {"member": "6.25% of the Ga sites (1.1×10²¹ cm⁻³)", "HSE06": -0.005, "r²SCAN": 0.016, "TASK": 0.016, "LAK": -0.004}], "agreement": {"margin": 0.01, "all methods": {"on_each_member's_sign": {"agree": 0, "disagree": 0, "too_close_to_tell": 3}, "on_each_pair's_order": {"agree": 0, "disagree": 0, "too_close_to_tell": 3}}, "TASK against r²SCAN": {"on_each_member's_sign": {"agree": 1, "disagree": 0, "too_close_to_tell": 2}, "on_each_pair's_order": {"agree": 2, "disagree": 0, "too_close_to_tell": 1}, "mean_difference": -0.00367, "mean_absolute_difference_as_percent_of_the_mean_size": null, "mean_absolute_difference_in_changes_between_members_as_percent_of_their_mean_size": 56.5}, "LAK against r²SCAN": {"on_each_member's_sign": {"agree": 0, "disagree": 0, "too_close_to_tell": 3}, "on_each_pair's_order": {"agree": 0, "disagree": 0, "too_close_to_tell": 3}, "mean_difference": -0.0127, "mean_absolute_difference_as_percent_of_the_mean_size": null, "mean_absolute_difference_in_changes_between_members_as_percent_of_their_mean_size": 60.9}}}, {"quantity": "the change in the gap once the lattice is free, in eV", "methods_and_checks": ["Plane-wave PAW calculations in VASP 6.6.1 (our patched build) of ordered supercells with the undoped lattice, on r²SCAN's structures (with rVV10 in a layered host), with no spin–orbit coupling. Our own script unfolds their bands onto the host's. None of these functionals has the carriers' dynamical screening, which narrows a real doped crystal's gap, and only the hybrid has part of their exchange. The gap's narrowing by carriers missed our check: for Si in β-Ga₂O₃ and Zn in GaAs, HSE06 gave only about 12% of that inferred from measurements, and the meta-GGAs about 5%. For 11 isovalent dopants in tetrahedral hosts and In₂O₃, HSE06's change of gap, with the lattice free, always had the measured sign, and a median error of 0.02 eV, or 18% (15 to 34% in the meta-GGAs). It missed our check on the differences between one host's dopants. The array's shape matters. For 147 dopants in two shapes of cell, scaled to one concentration, r²SCAN's change of gap differed by a median of 0.012 eV (28% of it), and for one in ten by over 0.04 eV, or more than its own size. The edges are the host's own, at Γ and at Γ, and each is the mean of any states that the dopant splits, at one k-point of the cell. Its own states, a split-off one or another valley may lie further into the gap. To that is added the undoped host's change of gap, in r²SCAN, under the strain that would free the doped cell."], "members": [{"member": "1.56% of the Ga sites (2.7×10²⁰ cm⁻³)", "r²SCAN": 0.001, "TASK": -0.012, "LAK": -0.006}, {"member": "3.12% of the Ga sites (5.5×10²⁰ cm⁻³)", "r²SCAN": 0.016, "TASK": 0.017, "LAK": 0.004}, {"member": "6.25% of the Ga sites (1.1×10²¹ cm⁻³)", "HSE06": 0.023, "r²SCAN": 0.044, "TASK": 0.044, "LAK": 0.024}], "agreement": {"margin": 0.01, "all methods": {"on_each_member's_sign": {"agree": 1, "disagree": 0, "too_close_to_tell": 2}, "on_each_pair's_order": {"agree": 2, "disagree": 0, "too_close_to_tell": 1}}, "TASK against r²SCAN": {"on_each_member's_sign": {"agree": 2, "disagree": 0, "too_close_to_tell": 1}, "on_each_pair's_order": {"agree": 3, "disagree": 0}, "mean_difference": -0.004, "mean_absolute_difference_as_percent_of_the_mean_size": 23.0, "mean_absolute_difference_in_changes_between_members_as_percent_of_their_mean_size": 32.6}, "LAK against r²SCAN": {"on_each_member's_sign": {"agree": 1, "disagree": 0, "too_close_to_tell": 2}, "on_each_pair's_order": {"agree": 2, "disagree": 0, "too_close_to_tell": 1}, "mean_difference": -0.013, "mean_absolute_difference_as_percent_of_the_mean_size": 63.9, "mean_absolute_difference_in_changes_between_members_as_percent_of_their_mean_size": 30.2}}}, {"quantity": "the Fermi level's depth into the valence band, in eV", "methods_and_checks": ["Plane-wave PAW calculations in VASP 6.6.1 (our patched build) of ordered supercells with the undoped lattice, on r²SCAN's structures (with rVV10 in a layered host), with no spin–orbit coupling. Our own script unfolds their bands onto the host's. The rise of the absorption edge, or of the Fermi level over the valence edge, missed our check: for 10 donors in oxides and GaN, HSE06's was always above the measured one, by a median of 0.24 eV, or 82%, and the meta-GGAs' by 0.23 to 0.29 eV. It had the right order in 39 of the 41 pairs of one lab's samples that differ by over 0.05 eV. Between two shapes of cell, for 120 donors and acceptors in r²SCAN, the dopant's effect on the Fermi level differed by a median of 0.006 eV (2% of its depth), and for one in ten by over 0.04 eV (9%). Its effect on the mass differed by under 4% of the mass for nine in ten."], "members": [{"member": "1.56% of the Ga sites (2.7×10²⁰ cm⁻³)", "r²SCAN": 0.162, "TASK": 0.173, "LAK": 0.162}, {"member": "3.12% of the Ga sites (5.5×10²⁰ cm⁻³)", "r²SCAN": 0.249, "TASK": 0.267, "LAK": 0.25}, {"member": "6.25% of the Ga sites (1.1×10²¹ cm⁻³)", "HSE06": 0.378, "r²SCAN": 0.375, "TASK": 0.4, "LAK": 0.375}], "agreement": {"margin": 0.03, "all methods": {"on_each_member's_sign": {"agree": 3, "disagree": 0}, "on_each_pair's_order": {"agree": 3, "disagree": 0}}, "TASK against r²SCAN": {"on_each_member's_sign": {"agree": 3, "disagree": 0}, "on_each_pair's_order": {"agree": 3, "disagree": 0}, "mean_difference": 0.018, "mean_absolute_difference_as_percent_of_the_mean_size": 6.9, "mean_absolute_difference_in_changes_between_members_as_percent_of_their_mean_size": 6.6}, "LAK against r²SCAN": {"on_each_member's_sign": {"agree": 3, "disagree": 0}, "on_each_pair's_order": {"agree": 3, "disagree": 0}, "mean_difference": 0.000333, "mean_absolute_difference_as_percent_of_the_mean_size": 0.1, "mean_absolute_difference_in_changes_between_members_as_percent_of_their_mean_size": 0.5}}}, {"quantity": "the holes' optical mass, in free electron masses", "methods_and_checks": ["Plane-wave PAW calculations in VASP 6.6.1 (our patched build) of ordered supercells with the undoped lattice, on r²SCAN's structures (with rVV10 in a layered host), with no spin–orbit coupling. Our own script unfolds their bands onto the host's. The masses missed our check against measured plasma energies: for 10 pairs of host and dopant, HSE06's median error was 32%, and the meta-GGAs' 19 to 34%. In HSE06, Mo in In₂O₃ got no mass, and counts as a miss. P in Ge was within 1%, Sn in In₂O₃ about 10% too light, C in GaAs 45% too heavy, and Nb in SrTiO₃ 65% too light. Two labs' masses for Al in ZnO themselves differ by a factor of 1.8. Between two shapes of cell, for 120 donors and acceptors in r²SCAN, the dopant's effect on the Fermi level differed by a median of 0.006 eV (2% of its depth), and for one in ten by over 0.04 eV (9%). Its effect on the mass differed by under 4% of the mass for nine in ten."], "members": [{"member": "1.56% of the Ga sites (2.7×10²⁰ cm⁻³)", "r²SCAN": 0.298, "TASK": 0.288, "LAK": 0.305}, {"member": "3.12% of the Ga sites (5.5×10²⁰ cm⁻³)", "r²SCAN": 0.314, "TASK": 0.302, "LAK": 0.319}, {"member": "6.25% of the Ga sites (1.1×10²¹ cm⁻³)", "HSE06": 0.343, "r²SCAN": 0.343, "TASK": 0.331, "LAK": 0.349}], "agreement": {"margin": 0.03, "all methods": {"on_each_member's_sign": {"agree": 3, "disagree": 0}, "on_each_pair's_order": {"agree": 1, "disagree": 0, "too_close_to_tell": 2}}, "TASK against r²SCAN": {"on_each_member's_sign": {"agree": 3, "disagree": 0}, "on_each_pair's_order": {"agree": 1, "disagree": 0, "too_close_to_tell": 2}, "mean_difference": -0.0113, "mean_absolute_difference_as_percent_of_the_mean_size": 3.6, "mean_absolute_difference_in_changes_between_members_as_percent_of_their_mean_size": 4.4}, "LAK against r²SCAN": {"on_each_member's_sign": {"agree": 3, "disagree": 0}, "on_each_pair's_order": {"agree": 1, "disagree": 0, "too_close_to_tell": 2}, "mean_difference": 0.006, "mean_absolute_difference_as_percent_of_the_mean_size": 1.9, "mean_absolute_difference_in_changes_between_members_as_percent_of_their_mean_size": 4.4}}}, {"quantity": "the holes' optical mass over that of the undoped host's rigid bands with as many, less one, in %", "methods_and_checks": ["Plane-wave PAW calculations in VASP 6.6.1 (our patched build) of ordered supercells with the undoped lattice, on r²SCAN's structures (with rVV10 in a layered host), with no spin–orbit coupling. Our own script unfolds their bands onto the host's. Between two shapes of cell, for 120 donors and acceptors in r²SCAN, the dopant's effect on the Fermi level differed by a median of 0.006 eV (2% of its depth), and for one in ten by over 0.04 eV (9%). Its effect on the mass differed by under 4% of the mass for nine in ten."], "members": [{"member": "1.56% of the Ga sites (2.7×10²⁰ cm⁻³)", "r²SCAN": 1.0, "TASK": 1.0, "LAK": 1.0}, {"member": "3.12% of the Ga sites (5.5×10²⁰ cm⁻³)", "r²SCAN": 0.0, "TASK": 1.0, "LAK": 0.0}, {"member": "6.25% of the Ga sites (1.1×10²¹ cm⁻³)", "HSE06": 0.0, "r²SCAN": 0.0, "TASK": 0.0, "LAK": 0.0}], "agreement": {"margin": 8.0, "all methods": {"on_each_member's_sign": {"agree": 0, "disagree": 0, "too_close_to_tell": 3}, "on_each_pair's_order": {"agree": 0, "disagree": 0, "too_close_to_tell": 3}}, "TASK against r²SCAN": {"on_each_member's_sign": {"agree": 0, "disagree": 0, "too_close_to_tell": 3}, "on_each_pair's_order": {"agree": 0, "disagree": 0, "too_close_to_tell": 3}, "mean_difference": 0.333, "mean_absolute_difference_as_percent_of_the_mean_size": null, "mean_absolute_difference_in_changes_between_members_as_percent_of_their_mean_size": null}, "LAK against r²SCAN": {"on_each_member's_sign": {"agree": 0, "disagree": 0, "too_close_to_tell": 3}, "on_each_pair's_order": {"agree": 0, "disagree": 0, "too_close_to_tell": 3}, "mean_difference": 0.0, "mean_absolute_difference_as_percent_of_the_mean_size": null, "mean_absolute_difference_in_changes_between_members_as_percent_of_their_mean_size": null}}}, {"quantity": "the rise of the vertical absorption edge with holes, at the undoped lattice, in eV", "methods_and_checks": ["Plane-wave PAW calculations in VASP 6.6.1 (our patched build) of ordered supercells with the undoped lattice, on r²SCAN's structures (with rVV10 in a layered host), with no spin–orbit coupling. Our own script unfolds their bands onto the host's. None of these functionals has the carriers' dynamical screening, which narrows a real doped crystal's gap, and only the hybrid has part of their exchange. The rise of the absorption edge, or of the Fermi level over the valence edge, missed our check: for 10 donors in oxides and GaN, HSE06's was always above the measured one, by a median of 0.24 eV, or 82%, and the meta-GGAs' by 0.23 to 0.29 eV. It had the right order in 39 of the 41 pairs of one lab's samples that differ by over 0.05 eV."], "members": [{"member": "1.56% of the Ga sites (2.7×10²⁰ cm⁻³)", "r²SCAN": 0.292, "TASK": 0.288, "LAK": 0.28}, {"member": "3.12% of the Ga sites (5.5×10²⁰ cm⁻³)", "r²SCAN": 0.458, "TASK": 0.473, "LAK": 0.438}, {"member": "6.25% of the Ga sites (1.1×10²¹ cm⁻³)", "HSE06": 0.667, "r²SCAN": 0.696, "TASK": 0.714, "LAK": 0.663}], "agreement": {"margin": 0.03, "all methods": {"on_each_member's_sign": {"agree": 3, "disagree": 0}, "on_each_pair's_order": {"agree": 3, "disagree": 0}}, "TASK against r²SCAN": {"on_each_member's_sign": {"agree": 3, "disagree": 0}, "on_each_pair's_order": {"agree": 3, "disagree": 0}, "mean_difference": 0.00967, "mean_absolute_difference_as_percent_of_the_mean_size": 2.6, "mean_absolute_difference_in_changes_between_members_as_percent_of_their_mean_size": 5.4}, "LAK against r²SCAN": {"on_each_member's_sign": {"agree": 3, "disagree": 0}, "on_each_pair's_order": {"agree": 3, "disagree": 0}, "mean_difference": -0.0217, "mean_absolute_difference_as_percent_of_the_mean_size": 4.5, "mean_absolute_difference_in_changes_between_members_as_percent_of_their_mean_size": 5.2}}}, {"quantity": "the lattice's mean linear strain over the dopants' density, in Å³", "methods_and_checks": ["r²SCAN in VASP 6.6.1 (our patched build): the stress of an ordered supercell, relaxed at the undoped lattice, over the host's stiffness. Against measured lattices, for 17 dopants in Si, Ge, diamond, GaAs, GaSb and two oxides, the median error in the strain over the dopants' density was 0.25 Å³, or 9%, with every sign right, which passed our check. In those oxides, Nb's in SrTiO₃ was 1% too large, and Sn's in In₂O₃ 37% too small. It has no layered host."], "members": [{"member": "1.56% of the Ga sites (2.7×10²⁰ cm⁻³)", "r²SCAN": -1.14}, {"member": "3.12% of the Ga sites (5.5×10²⁰ cm⁻³)", "r²SCAN": -1.12}, {"member": "6.25% of the Ga sites (1.1×10²¹ cm⁻³)", "r²SCAN": -1.11}]}]}